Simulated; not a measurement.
{"property": "capture of carriers at a defect's level", "host": "SiGe, ordered as zinc blende (the real alloy is random)", "formula": "SiGe", "space_group": "F-43m", "defect": "Rh on a site of Si", "symbol": "Rh_Si", "level": "(0/-1)", "series": ["Capture at the levels of Rh_Si in SiGe, ordered as zinc blende (the real alloy is random)", "Capture at the (0/-1) level of Rh_Si in SiGe, ordered as zinc blende (the real alloy is random), alone and with a neighbouring defect", "Capture at the (0/-1) level of defects on a site of Si in SiGe, ordered as zinc blende (the real alloy is random)", "Capture at the (0/-1) level of Rh on a group-IV site, in several hosts"], "method": "Every value is calculated by DFT, and not measured, in our plane-wave PAW DFT code. Each is under its method's name: the screened hybrid HSE06; DD-r²SCAN, which is r²SCAN with a share of 1/ε∞ = 0.081 of unscreened exact exchange; the middle-range hybrid HISS; or plain r²SCAN, whose gap is too narrow. The cell has 216 sites, on r²SCAN's lattice, with a shifted 2×2×2 k-mesh and smooth cutoffs centred on 360 eV (HSE06 and HISS) and 450 eV (DD-r²SCAN and r²SCAN). The defect's runs and the band edges take large frozen cores for Ge. Each charge's start came from a search of many sites, shapes and spins in r²SCAN and HSE06. HSE06 relaxed those starts. To find two states that a downhill path joins, one charge's structure is then given the other charge and relaxed. Each method relaxed both states at those spins, and followed each along the line through the minima, with closed shells kept unpolarised. Lower electronic states were searched for at both minima's structures, and not at the other points. The points take a looser SCF tolerance than the default, which moved a test's energy by under 0.2 meV. Where the carrier leaves its orbital on the defect, the difference of the two curves is extended as a straight line. Levels have Kumagai and Oba's correction (Phys. Rev. B 89, 195205), and count from that method's own band edges. Cross-sections follow Alkauskas, Yan and Van de Walle (Phys. Rev. B 90, 075202), on each method's anharmonic curves. All take HSE06's electron–phonon coupling with the bands within 26 meV of the edge, uncorrected for the cell's charge, and a point charge's Sommerfeld factor at HSE06's harmonic mean mass. That analysis is by our own code. There is no spin–orbit coupling, dispersion term, vibrational entropy or narrowing of the gap by vibrations.", "lab_check": {"result": "This kind missed most of the marks that were set before it was compared with measurements. Only its levels passed. The figures are HSE06's, mostly for Si, Ge and GaN, and no gate oxide or silicon nitride was checked.", "levels": "Passed in HSE06 and DD-r²SCAN, and missed in the other two. 55 of 57 were found, and missed by 0.13 eV on average (10% of the gap), and by up to 0.67. DD-r²SCAN's missed by 0.13, HISS's by 0.18 and r²SCAN's by 0.28. Differences within a host missed by 0.14 eV, which is 90% of their mean size, though those over 0.2 eV had the right sign in 93% of pairs. The only three in oxides (Ga₂O₃ and ZnO) were all about 0.4 eV too shallow (34 to 71% of their depth). HSE06's gaps of GaN and AlN are 8% too narrow, and the other hybrids' 5 to 16% too wide. Oxides' gaps may be further off.", "relaxation_energies": "Missed. 20 were too large by 0.17 eV on average (53% of the measured mean), as an offset and not a factor, and the other hybrids' were larger still. In GaN about 0.07 eV of that comes from how the measured ones are defined. Changes within a host were good to 28%, and those over 0.1 eV had the right sign in 96% of pairs. Ten phonon energies were 37% too low, largely as they leave out the ions beyond the cell.", "light": "Missed. All 16 energies were too low, by 0.45 eV on average (17%; DD-r²SCAN's missed by 12% and HISS's by 11%) and by up to 1.3 in ZnO, though changes over 0.2 eV within a host all had the right sign. Ten widths in GaN were within 11% on average, but their order was unreliable.", "cross_sections": "Missed badly. 30 of 44 got a value. The 16 that release under three times their relaxation energy were off by a median factor of 10, and by up to 10⁵. The other 14 were off by a median factor of about 6,000, and by up to 10¹⁰ or more, nearly all too low, as were all 7 at attractive centres.", "barriers": "Missed. The cross-sections' own had a value for only 11, which missed by 0.02 eV on average, or as much as their size. Of the 16 classical barriers on the curves, 8 were under 0.1 eV, and the rest were 0.12 to 2.3 eV. So a high barrier or a small cross-section here doesn't show that the real capture is slow."}, "known_error": "A random sample, of 69 levels of 25 defects, was repeated in HSE06 in a cell about twice as large, at one k-point. In gaps over 2 eV the levels moved by 0.3% of the gap on average, the relaxation energies by 1.5% of their mean and the barriers by 5% of theirs. In narrower gaps those were 1.3%, 7% and 27%, the last mostly in a few cases. Cross-sections typically moved under twofold, but at worst by over 10⁵ (in Ge). By the later, fuller set of those repeats, about one in nine distances between the minima, and one in seven Huang–Rhys factors, moved by 10% or more. Searching 26 crossings in all coordinates changed their barriers by about 20% of their mean, and lowered 5 by over 0.1 eV. In a small cell, VASP's HSE06 repeated 172 sums of the two relaxation energies to 0.3% of their mean in the wider gaps, and to 0.5% in the narrower. In one more it ended in another electronic state, and was 55% higher. A barrier that rests on an extended curve is rough. Searching 47 defects again, with three times the random moves, found a state that was over 0.1 eV lower at 5 of their 154 stable charges (3%), all in oxides.", "definitions": "Q is the mass-weighted distance along the straight line from the higher charge's minimum (x = 0) to the lower's (x = 1). A charge's relaxation energy is its energy at the other's structure above its own minimum. Its phonon energy is from the cell's curvature along Q about that minimum, and its Huang–Rhys factor counts the phonons in its relaxation. A barrier on the curves is the least classical energy at which the two states meet, with the carrier at its band's edge. Tunnelling or a crossing off the line can make a real activation energy far lower, and a repulsive centre's field adds to it. Marcus's is (released − λ)²/4λ, for the mean relaxation energy λ, where the two are within twofold. A capture is inverted if it releases more than the final charge's relaxation energy. Light's energies are vertical ones, between the level and that band's edge. They're given where they lie in the gap and both charges keep the carrier on the defect, and don't show that it glows. A width is at half height, for a Gaussian. It takes one vibration along the line for all those in the cell, and so is narrower than they would give wherever soft and stiff ones both take part. A cross-section is for direct capture by many phonons alone, into one final structure, and is the coefficient over √(3kT/m), with the density-of-states mass. It leaves out capture through excited or hydrogen-like states, other vibrations, Auger capture and light, so a real one can be far larger. The carrier is taken to be in its band, though many oxides trap holes by themselves. A host's atom between the sites, with an empty site beside it, has sometimes just swung aside by about 1 Å, with its bonds whole. A small v is a vacancy.", "notes_with_values_in_HSE06_unless_they_name_another_method": ["Some of these results are doubtful; see the notes after them."], "band_gap_eV": {"HSE06": 1.09, "DD-r²SCAN": 1.1, "HISS": 1.35, "r²SCAN": 0.77}, "level_above_valence_band_eV": {"HSE06": 0.76, "DD-r²SCAN": 0.81, "HISS": 0.93, "r²SCAN": 0.66}, "distance_between_the_minima_u½Å": {"HSE06": 3.29, "DD-r²SCAN": 3.12, "HISS": 3.16, "r²SCAN": 3.05}, "longest_move_of_an_atom_Å": {"HSE06": 0.17, "DD-r²SCAN": 0.16, "HISS": 0.17, "r²SCAN": 0.16}, "states": [{"charge": 0, "net_spin_μB": 1, "structure_in_HSE06": "One Rh lies on a 4-fold site of Si, with 4 Ge at 2.38 Å.", "relaxation_energy_eV": {"HSE06": 0.2, "DD-r²SCAN": 0.19, "HISS": 0.21, "r²SCAN": 0.17}, "phonon_energy_meV": {"HSE06": 13, "DD-r²SCAN": 14, "HISS": 13, "r²SCAN": 10}, "Huang_Rhys_factor": {"HSE06": 15.0, "DD-r²SCAN": 13.0, "HISS": 16.0, "r²SCAN": 16.0}}, {"charge": -1, "net_spin_μB": 0, "structure_in_HSE06": "One Rh lies 0.31 Å from a 4-fold site of Si, with 4 Ge at 2.35 to 2.37 Å.", "relaxation_energy_eV": {"HSE06": 0.19, "DD-r²SCAN": 0.17, "HISS": 0.2, "r²SCAN": 0.13}, "phonon_energy_meV": {"HSE06": 13, "DD-r²SCAN": 13, "HISS": 14, "r²SCAN": 12}, "Huang_Rhys_factor": {"HSE06": 15.0, "DD-r²SCAN": 13.0, "HISS": 15.0, "r²SCAN": 11.0}}], "electron_capture": {"reaction": "Rh_Si(0) + e⁻ → Rh_Si(-1)", "centre": "neutral", "energy_released_eV": {"HSE06": 0.33, "DD-r²SCAN": 0.29, "HISS": 0.42, "r²SCAN": 0.11}, "barrier_rests_on_an_extended_curve_in": "HSE06, DD-r²SCAN, HISS and r²SCAN", "barrier_on_the_curves_eV": {"HSE06": 0.03, "DD-r²SCAN": 0.03, "HISS": 0.07, "r²SCAN": 0.0}, "Marcus's_barrier_eV": {"HSE06": 0.02, "DD-r²SCAN": 0.02, "HISS": 0.05, "r²SCAN": 0.0}, "emitted_light_eV": {"HSE06": 0.14, "DD-r²SCAN": 0.12, "HISS": 0.22}, "its_width_at_0_K_eV": {"HSE06": 0.1, "DD-r²SCAN": 0.1, "HISS": 0.11}, "absorbed_light_that_frees_the_carrier_eV": {"HSE06": 0.53, "DD-r²SCAN": 0.48, "HISS": 0.63, "r²SCAN": 0.28}, "doubts_on_the_cross_section": "With the coupling at Rh_Si(0) instead, HSE06 gives 7.7e-17 cm².", "direct_multiphonon_cross_section_at_300_K_cm²": {"HSE06": 1.6e-15, "DD-r²SCAN": 1.6e-15, "HISS": 5e-16, "r²SCAN": 1.6e-15}, "its_range_among_the_hybrids_in_decades": 0.5, "in_HSE06": {"coupling_eV_per_u½Å": 0.0054, "coupling_taken_at": "Rh_Si(-1)", "Sommerfeld_factor_at_300_K": 1.0, "coefficient_at_300_K_cm³_per_s": 3.2e-08, "cross_section_cm²": {"150 K": 1.1e-15, "450 K": 1.6e-15}, "its_activation_energy_near_300_K_eV": 0.01}}, "hole_capture": {"reaction": "Rh_Si(-1) + h⁺ → Rh_Si(0)", "centre": "attractive", "energy_released_eV": {"HSE06": 0.76, "DD-r²SCAN": 0.81, "HISS": 0.93, "r²SCAN": 0.66}, "barrier_rests_on_an_extended_curve_in": "HSE06, DD-r²SCAN, HISS and r²SCAN", "barrier_on_the_curves_eV": {"HSE06": "0.5 to 0.7, by where the extension begins", "DD-r²SCAN": 0.84, "HISS": 1.02, "r²SCAN": 0.43}, "Marcus's_barrier_eV": {"HSE06": 0.41, "DD-r²SCAN": 0.55, "HISS": 0.64, "r²SCAN": 0.44}, "emitted_light_eV": {"HSE06": 0.56, "DD-r²SCAN": 0.62, "HISS": 0.72, "r²SCAN": 0.49}, "its_width_at_0_K_eV": {"HSE06": 0.12, "DD-r²SCAN": 0.11, "HISS": 0.12, "r²SCAN": 0.11}, "absorbed_light_that_frees_the_carrier_eV": {"HSE06": 0.95, "DD-r²SCAN": 0.98, "HISS": 1.13}, "doubts_on_the_cross_section": "An attractive centre often captures much faster through its hydrogen-like states.", "direct_multiphonon_cross_section_at_300_K_cm²": {"DD-r²SCAN": 1.3e-23, "HISS": "under 1e-24", "r²SCAN": 4.4e-19}, "in_HSE06": {"coupling_eV_per_u½Å": 0.015, "coupling_taken_at": "Rh_Si(0)", "Sommerfeld_factor_at_300_K": 5.4}}, "agreement_between_methods": {"the_level_lies": {"in the gap's upper half": "HSE06, DD-r²SCAN, HISS and r²SCAN"}, "the_lower_barrier_on_the_curves_is": {"the electron's": "DD-r²SCAN, HISS and r²SCAN"}, "the_electron's_capture_is": {"inverted": "HSE06, DD-r²SCAN and HISS", "not inverted": "r²SCAN"}, "the_hole's_capture_is": {"inverted": "HSE06, DD-r²SCAN, HISS and r²SCAN"}, "range_of_λ_among_the_hybrids_as_percent_of_its_mean": 14}, "atoms_in_HSE06": {"orbital_that_takes_the_carrier": "By Löwdin's projections at x = 0.5 and one k-point, which can make like atoms differ, it has 19% on Ge4 (mostly p), 19% on Ge3 (mostly p) and 18% on Rh1 (mostly d), and 8% on the half of the atoms that is furthest from the defect.", "bonds_and_near_distances_that_change_most_Å_from_0_to_-1": ["Ge3–Si2 2.367 → 2.326", "Ge4–Si1 2.367 → 2.326", "Ge4–Rh1 2.382 → 2.348", "Ge3–Rh1 2.381 → 2.348", "Ge6–Si2 2.387 → 2.360", "Si1–Ge5 2.387 → 2.360"], "columns": "atom | place at x = 0, in Å from the defect's middle | move to x = 1, in Å | moments at x = 0 and 1, in μB", "nearest_atoms": ["Rh1 | 0.00 0.00 0.00 | 0.17 0.00 0.00 | 0.28 0.00", "Ge1 | -1.47 -1.32 -1.32 | 0.07 0.07 0.07 | 0.02 0.00", "Ge2 | -1.47 1.32 1.32 | 0.07 -0.07 -0.07 | 0.02 0.00", "Ge3 | 1.18 1.46 -1.46 | -0.09 0.07 -0.07 | 0.12 0.00", "Ge4 | 1.19 -1.46 1.46 | -0.09 -0.07 0.07 | 0.12 0.00", "Si1 | -0.15 -2.84 2.84 | 0.00 -0.07 0.07 | 0.04 0.00", "Si2 | -0.15 2.84 -2.84 | 0.00 0.07 -0.07 | 0.04 0.00", "Ge5 | 1.26 -4.20 4.20 | 0.01 -0.04 0.04 | 0.03 0.00", "Ge6 | 1.26 4.20 -4.20 | 0.01 0.04 -0.04 | 0.03 0.00"]}, "curves_in_HSE06": {"columns": "x | Q in u½Å | the cell's energy in eV above its own minimum, of Rh_Si(0) | of Rh_Si(-1). Brackets mark a point that the curve leaves out, as one charge's electrons are changing their state there or before it, and a dash one that wasn't obtained.", "points": ["-3.90 | -12.83 | (2.535) | –", "-3.16 | -10.39 | (1.589) | –", "-1.86 | -6.11 | (0.431) | –", "-0.83 | -2.73 | 0.138 | (0.525)", "0.00 | 0.00 | 0.000 | 0.190", "0.25 | 0.82 | 0.013 | 0.110", "0.50 | 1.64 | 0.051 | 0.050", "0.75 | 2.46 | 0.113 | 0.013", "1.00 | 3.29 | 0.201 | 0.000", "1.83 | 6.02 | (0.655) | 0.158", "2.60 | 8.54 | (1.277) | 0.623", "3.35 | 11.00 | (2.095) | 1.411", "4.13 | 13.57 | – | 2.597"]}, "host_crystal": {"primitive_cell_Å": ["2.7734 -2.7734 0.0000", "-2.7734 0.0000 -2.7734", "2.7734 2.7734 0.0000"], "supercell_matrix": [[3, 6, 3], [3, 0, 3], [3, 0, -3]], "nearest_image_Å": 16.6, "means_over_directions_in_HSE06": {"optical_permittivity": 12.37, "static_permittivity": 12.4}, "masses_of_one_band_and_valley_in_HSE06": {"electron": {"density_of_states": 0.33, "harmonic_mean": 0.26}, "hole": {"density_of_states": 0.46, "harmonic_mean": 0.16}}}, "notes_on_the_results": {"notes_with_values_in_HSE06_unless_they_name_another_method": ["The search for starts, in HSE06 or r²SCAN, met a state well under its own lowest Rh_Si(0), at this charge or another, in which the host had rearranged further or another defect had formed. That state wasn't taken as a start.", "The search for starts, in HSE06 or r²SCAN, met a state well under its own lowest Rh_Si(-1), at this charge or another, in which the host had rearranged further or another defect had formed. That state wasn't taken as a start.", "In HSE06 the range of the hole's barrier includes an extension from a point at which two orbitals seem to mix, which tends to be too high.", "In r²SCAN the curves leave out one or more points at or between the minima, from where the energy or slope breaks from their trend, so barriers beyond that are less sure."]}, "run_times": ["HSE06 relaxation and search for lower electronic states in our DFT code, 3 runs (216 atoms): 35 to 67 s each on one H200.", "HSE06 in our DFT code: both charges' relaxations, the points of both curves, and the searches for lower electronic states (216 atoms): 464 s on one H200.", "HSE06 relaxation of the perfect supercell, and band edges in the primitive cell, in our DFT code (216 atoms): 20 s on one H200.", "HSE06 electron–phonon couplings with the band edges in our DFT code (216 atoms): 280 s on one H200.", "DD-r²SCAN in our DFT code: both charges' relaxations, the points of both curves, and the searches for lower electronic states (216 atoms): 750 s on one H200.", "DD-r²SCAN relaxation of the perfect supercell, and band edges in the primitive cell, in our DFT code (216 atoms): 24 s on one H200.", "HISS in our DFT code: both charges' relaxations, the points of both curves, and the searches for lower electronic states (216 atoms): 676 s on one H200.", "HISS relaxation of the perfect supercell, and band edges in the primitive cell, in our DFT code (216 atoms): 24 s on one H200.", "r²SCAN in our DFT code: both charges' relaxations, the points of both curves, and the searches for lower electronic states (216 atoms): 4,933 s on 32 vCPUs (AMD EPYC).", "r²SCAN relaxation of the perfect supercell, and band edges in the primitive cell, in our DFT code (216 atoms): 116 s on 32 vCPUs (Intel Xeon)."]}